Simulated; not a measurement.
{"formula": "Ta4AlC3", "space_group": "P6_3/mmc", "property": "relaxed structure and ground state", "method": {"name": "vdW-DF3-opt2", "program": "VASP 6.6.1", "in_general": "The crystal is relaxed with density functional theory in VASP, a plane-wave PAW code, using vdW-DF3-opt2, a nonlocal van der Waals functional, with spin. DFT starts from a learned potential's guess (PET-MAD or PET-OMat) where that lies near the starting structure, and from the starting structure too where the guess goes far. A few collinear magnetic orders are tried wherever a moment survives, and the relaxation keeps the starting symmetry unless such an order lowers it. All this is at 0 K, for perfectly ordered crystals, without zero-point energy, spin–orbit coupling or a Hubbard U. VASP gives the energies, forces and stresses, and our own optimiser moves the atoms and the cell, with the stress corrected for the finite cutoff.", "caveats": ["Two forms have this group. This is β, with some Ta in trigonal prisms of C, and α is calculated apart."]}, "structure": {"cell": {"a": 3.087, "c": 24.615}, "sites": [["Ta", "4f", "1/3", "2/3", 0.0548], ["Ta", "4f", "1/3", "2/3", 0.6595], ["Al", "2c", "1/3", "2/3", 0.25], ["C", "2a", 0, 0, 0], ["C", "4e", 0, 0, 0.1103]], "relaxed_in": "vdW-DF3-opt2", "starting_structure": "a calculated one from the Materials Project", "before_relaxation": {"space_group": "P6_3/mmc", "cell": {"a": 3.108, "c": 24.682}, "sites": [["Ta", "4f", "1/3", "2/3", 0.0546], ["Ta", "4f", "1/3", "2/3", 0.6592], ["Al", "2c", "1/3", "2/3", 0.25], ["C", "2a", 0, 0, 0], ["C", "4e", 0, 0, 0.1103]]}}, "values": {"volume_Å3_per_atom": 12.7, "density_g_per_cm3": 12.86, "formation_energy_eV_per_atom": -0.568, "band_gap_eV": 0.0, "magnetic_order": "none"}, "notes_on_the_results": {"notes": ["Relaxed Ta₄AlC₃: space group P6_3/mmc, 16 atoms in the primitive cell, 12.70 Å³ per atom, 12.86 g/cm³", "Neighbours: Ta1 has 6 C (3 at 2.23 and 3 at 2.25 Å) and 12 Ta (6 at 3.09, 3 at 3.13 and 3 at 3.23 Å) [TaC₆ trigonal prism]. Ta2 has 3 C at 2.15 Å, 3 Al at 2.85 Å and 9 Ta (6 at 3.09 and 3 at 3.13 Å). Al has 6 Ta at 2.85 Å and 6 Al at 3.09 Å [anticuboctahedron]. C1 has 6 Ta at 2.23 Å. C2 has 6 Ta (3 at 2.15 and 3 at 2.25 Å).", "Formation energy: −0.568 eV per atom, from bcc Ta (space group Im-3m), fcc Al (space group Fm-3m) and graphite (space group P6_3/mmc).", "Magnetism: no moments. No lower state came from starting with parallel spins.", "Band gap (vdW-DF3-opt2): none, so it is a metal. Its electrons could fill whole bands, but these overlap the next by at least 1.58 eV. The density of states at the Fermi level, averaged over about 0.1 eV, is 0.27 per eV per atom."]}, "run_times": {"this_calculation": ["The learned potential PET-MAD, first guess at the structure, which DFT may not use (16 atoms): 8 s on 4 vCPUs (AMD EPYC).", "VASP, vdW-DF3-opt2 single point, 4 runs (16 atoms): from 63 s (200 k-points, light settings) to 2.1 min (200 k-points, spin-polarised, light settings) on 32 vCPUs, summing to 6.0 min.", "The learned potential PET-OMat, finite-difference Hessian to precondition DFT's relaxation, 2 runs (16 atoms): 10 s each on 4 vCPUs (AMD EPYC).", "VASP, vdW-DF3-opt2 relaxation, 2 runs (16 atoms, 3 steps): 4.9 min (200 k-points) and 6.2 min (338 k-points) on 32 vCPUs.", "VASP, vdW-DF3-opt2 single point with band energies (16 atoms, 338 k-points, bands at 90 k-points): 4.0 min on 32 vCPUs (AMD EPYC).", "Together these used 11 vCPU-hours."]}}